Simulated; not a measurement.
{"formula": "Sr2(VO)3(SeO3)5", "space_group": "Pnma", "property": "relaxed structure and ground state", "method": {"name": "revPBE+D3", "program": "dft", "in_general": "The crystal is relaxed with density functional theory in a plane-wave PAW code, using revPBE+D3, with spin. That is revPBE, a GGA functional, with the D3(BJ) correction for dispersion forces. DFT starts from a learned potential's guess (PET-MAD or PET-OMat) where that lies near the starting structure, and from the starting structure too where the guess goes far. A few collinear magnetic orders are tried wherever a moment survives, and the relaxation keeps the starting symmetry unless such an order lowers it. All this is at 0 K, for perfectly ordered crystals, without zero-point energy, spin–orbit coupling or a Hubbard U."}, "values": {"volume_Å3_per_atom": 14.49, "density_g_per_cm3": 4.14, "formation_energy_eV_per_atom": -1.597, "band_gap_eV": 1.24, "least_direct_gap_eV": 1.25, "magnetic_order": "antiferromagnetic", "net_spin_moment_μB_per_formula_unit": 0.0, "largest_atomic_spin_moment_μB": 0.66}, "structure": {"cell": {"a": 16.663, "b": 10.717, "c": 9.087}, "sites": [["Sr", "4c", 0.1907, 0.25, 0.1083], ["Sr", "4c", 0.2785, 0.25, 0.6452], ["V", "4c", 0.4757, 0.25, 0.5181], ["V", "8d", 0.1567, 0.5083, 0.4688], ["Se", "4c", 0.0576, 0.25, 0.5971], ["Se", "8d", 0.0455, 0.0176, 0.1803], ["Se", "8d", 0.1829, 0.5208, 0.8222], ["O", "4c", 0.0379, 0.25, 0.7776], ["O", "4c", 0.4319, 0.25, 0.3586], ["O", "8d", 0.0591, 0.1146, 0.0265], ["O", "8d", 0.0822, 0.604, 0.4576], ["O", "8d", 0.0939, 0.6155, 0.1153], ["O", "8d", 0.1202, 0.0875, 0.2828], ["O", "8d", 0.1288, 0.1277, 0.6018], ["O", "8d", 0.2151, 0.5685, 0.6466], ["O", "8d", 0.2402, 0.6212, 0.9207], ["O", "8d", 0.2478, 0.1064, 0.8613]], "relaxed_in": "revPBE+D3", "starting_structure": "a measured one from the Crystallography Open Database", "before_relaxation": {"space_group": "Pnma", "cell": {"a": 16.921, "b": 10.644, "c": 9.059}, "sites": [["Sr", "4c", 0.191, 0.25, 0.1143], ["Sr", "4c", 0.2824, 0.25, 0.6449], ["V", "4c", 0.4794, 0.25, 0.5207], ["V", "8d", 0.1593, 0.5076, 0.4694], ["Se", "4c", 0.0628, 0.25, 0.6036], ["Se", "8d", 0.0471, 0.0187, 0.1825], ["Se", "8d", 0.1854, 0.5195, 0.8214], ["O", "4c", 0.044, 0.25, 0.7813], ["O", "4c", 0.4323, 0.25, 0.368], ["O", "8d", 0.0604, 0.1154, 0.0331], ["O", "8d", 0.0889, 0.6065, 0.4646], ["O", "8d", 0.0898, 0.6157, 0.1191], ["O", "8d", 0.1215, 0.0827, 0.2831], ["O", "8d", 0.1302, 0.1305, 0.6005], ["O", "8d", 0.2172, 0.5653, 0.6505], ["O", "8d", 0.2394, 0.6199, 0.9219], ["O", "8d", 0.2482, 0.1059, 0.8604]]}}, "measured": ["The calculation began from the structure of COD 4317369 (Zhang et al., Inorganic Chemistry, 2010, doi:10.1021/ic1020737)."], "notes_on_the_results": {"notes": ["Relaxed Sr₂(VO)₃(SeO₃)₅: space group Pnma, 112 atoms in the primitive cell, 14.49 Å³ per atom, 4.14 g/cm³", "Neighbours: Sr1 has 8 O at 2.52 to 2.88 Å [distorted SrO₈ cube; 2 more O at 3.36 Å]. Sr2 has 8 O at 2.48 to 2.85 Å [distorted SrO₈ cube]. V1 and V2 have 6 O (1 at 1.61 to 1.62 and 5 at 1.95 to 2.25 Å) [VO₆ octahedron, uneven bonds, angles 69 to 109°]. Se1, Se2 and Se3 have 3 O at 1.67 to 1.78 Å [SeO₃ trigonal pyramid]. O1 has 1 Se at 1.67 Å and 1 V at 2.13 Å (Se–O–V 162°). O2 and O4 have 1 V at 1.61 to 1.62 Å. O3, O5, O6 and O7 have 1 Se at 1.72 to 1.77 Å, 1 V at 1.95 to 2.07 Å (Se–O–V 116 to 134°) and 1 Sr at 2.58 to 2.85 Å. O8 has 1 Se at 1.76 Å, 1 V at 1.99 Å (Se–O–V 120°) and 1 Sr at 2.52 Å. O9 has 1 Se at 1.69 Å, 1 V at 2.25 Å and 1 Sr at 2.48 Å. O10 has 1 Se at 1.78 Å, 1 V at 2.14 Å (Se–O–V 100°) and 2 Sr at 2.55 and 2.88 Å. The shortest Sr–V distance is 3.48 Å.", "Formation energy: −1.597 eV per atom, from fcc Sr (space group Fm-3m), bcc V (space group Im-3m), trigonal Se (space group P3_121) and O₂ molecules.", "Magnetism: antiferromagnetic, with no net moment. Spins are opposed in all of the V2–V2 pairs at 5.18 Å and in all at 5.26 Å. The moments within atomic spheres, whose radii are about 0.4 of each atom's shortest bond and so grow with it, are V1 ±0.66, V2 ±0.66, O2 ±0.08, O4 ±0.08 μB. A doubled cell would be over our limit of 160 atoms, so spins that are one cell apart were parallel in every start.", "This is the lowest state found from 47 collinear starts. On the structure relaxed from parallel spins, rougher runs with fewer k-points give the states these energies in meV per V, by the share of V2–V2 pairs that are opposed: this order (all at 5.18 Å, all at 5.26 Å and all at 5.51 Å), −3.0; half at 5.18 Å, half at 5.26 Å and all at 5.51 Å, −2.9; all at 5.18 Å, none at 5.26 Å and all at 5.51 Å, −2.8; none at 5.18 Å, all at 5.26 Å and all at 5.51 Å, −2.7; parallel, 0. With the full k-points, and relaxed only where that promised a gain, this state lies 3.0 meV per V below parallel spins. Relaxing this order promised next to no gain, so its structure is the one to which the parallel start relaxed. The list leaves out further states, from −2.6 up.", "Band gap (revPBE+D3): 1.24 eV, indirect, from the zone-boundary point k = (0, 0, 0.5) to the zone-boundary point k = (0, 0.5, 0). The least direct gap is 1.25 eV, at the zone-boundary point k = (0, 0.5, 0). Here k is in the reciprocal axes of the conventional cell."]}, "run_times": {"this_calculation": ["The learned potential PET-OMat, first guess at the structure, which DFT may not use (112 atoms): 34 s on 4 vCPUs (AMD EPYC).", "revPBE+D3 single point, 51 runs (112 atoms, spin-polarised): from 21 s (4 k-points, light settings) to 3.4 min (24 k-points) on 16 vCPUs, summing to 38 min.", "revPBE+D3 single point (112 atoms, 4 k-points, light settings): 35 s on 4 vCPUs (AMD EPYC).", "revPBE+D3 relaxation (112 atoms, 8 k-points, spin-polarised, 8 steps): 2.9 min on 16 vCPUs (Intel Xeon).", "revPBE+D3 single point with band energies, 2 runs (112 atoms, 24 k-points, spin-polarised): 7.3 min (bands at 39 k-points) and 14 min (bands at 32 k-points) on 16 vCPUs.", "s-dftd3, D3 dispersion energies at several volumes (112 atoms): 2 s on 4 vCPUs (AMD EPYC).", "Together these used 17 vCPU-hours."]}}